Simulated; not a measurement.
{"material": "amorphous Ta₀.₆Ti₀.₄O₂.₃ on GaAs", "family": "amorphous insulators on silicon, germanium and other cubic channels", "design": {"channel": "GaAs", "host": "Ta", "guest": "Ti", "share": 0.4, "nitrogen": 0}, "what": "one periodic stack of amorphous Ta₀.₆Ti₀.₄O₂.₃ and GaAs(001), with two interfaces", "formula": "Ga48Ta24Ti16As40O104", "method": "A stack is periodic, with two abrupt interfaces on GaAs(001), and has no native oxide, interlayer, hydrogen or fixed charge. Both of the channel's faces end in Ga. The insulator has just enough extra anions to take the electrons of the faces' cut bonds. The insulator was melted and quenched between the faces by the learned potential PET-MAD, with every mass set to 25 u, under restraints that keep the channel whole, its back bonds free of anions, the anions apart and the film unpolarised. Then r²SCAN relaxed it for up to about eight steps at one k-point, with the channel's inner planes held, and lined up the two sides by the potentials at their atoms. The insulator's edges are medians over 6 cells of the glass alone, which PET-MAD quenched and r²SCAN relaxed. They are from PBE0 with 1/ε∞ of exact exchange, in one snapshot of PET-MAD's zero-point and 300 K vibrations. The channel's edges are HSE06's at r²SCAN's lattice, with the valence edge raised as spin–orbit coupling raises r²SCAN's. The code is our DFT code, but for the channel's lattice and spin–orbit shift and the glass's ε∞, which are VASP's.", "check_against_measurements": {"summary": "This method failed its check, against internal photoemission from one group on 12 channels and photoemission from seven groups on silicon. Between channels, a change in the insulator's conduction edge over the channel's valence edge was 0.68 eV off (root mean square), where 0.5 was allowed and predicting no change gives 0.70. A change of insulator was 0.69 eV off for electrons, against 0.64, and 0.87 for holes, against 0.92. Without silica, both were about twice as far off as predicting no change. Against internal photoemission, the conduction edges of insulators other than silica lay 0.5 eV too low on silicon, on average, and 0.5 eV too high on germanium. Barriers for holes were 0.7 eV too high on average, and Al₂O₃'s and HfO₂'s on silicon 0.9 to 2.3 eV too high. Nine of the alloy channels weren't compared, SiGe among them. The channel's gap, which the barrier for electrons subtracts, is unchecked, as are the density, the permittivity and the bonds.", "properties": {}}, "caveats": ["The potential feels no long-range field, and it sets where the ions near the interface end up, and so the interface's dipole. Melting eight pairs again in r²SCAN moved their mean barriers by up to 0.7 eV, and the standard errors leave that out.", "A stack has a gap if r²SCAN gives it over 0.3 eV at its one k-point. The others are averaged in, and the mean is unsound if they are the majority.", "By our own rule, a cell is partly crystallised if its cations' strongest Bragg peak is over half a perfect crystal's. Glassy ones have 0.15 to 0.4 of it, and some lie between.", "The hybrid's gaps of these glasses can miss those of real films by about 2 eV either way. Silica's is 9.9 eV against a measured 8.9 (Afanas'ev and Stesmans, 2000)."], "this_stack": {"electron_barrier_ev": 1.302, "hole_barrier_ev": 2.769, "r2scan_gap_at_one_k_point_ev": 1.344}, "mean_of_all_stacks": {"electron_barrier_ev": 0.857, "hole_barrier_ev": 3.214, "percent_with_a_gap": 100.0}, "partly_crystallised": false, "strongest_bragg_peak_of_the_cations": 0.339, "mean_atom_of_the_channel_faces": {"bonds_to_insulator_anions": 2.062, "bonds_to_insulator_cations": 0.062, "bonds_along_the_face": 0.0, "share_with_under_four_bonds": 0.0}, "largest_force_left_ev_angstrom": 0.048, "quench_ps": 13.8, "structure_from_learned_potential": {"lattice_angstrom": [[11.336, 0.0, 0.0], [0.0, 11.336, 0.0], [0.0, 0.0, 33.889]], "sites_fractional": [["Ga", 0.0219, 0.0183, 0.4176], ["Ga", 0.2422, 0.2298, 0.4206], ["Ga", 0.9922, 0.5243, 0.4189], ["Ga", 0.2042, 0.729, 0.4207], ["Ga", 0.5186, 0.0026, 0.4264], ["Ga", 0.7232, 0.2232, 0.4199], ["Ga", 0.5351, 0.5193, 0.4186], ["Ga", 0.7347, 0.7497, 0.4054], ["As", 0.1171, 0.373, 0.3825], ["As", 0.3843, 0.1247, 0.3783], ["As", 0.1236, 0.876, 0.375], ["As", 0.3694, 0.6226, 0.3833], ["As", 0.6258, 0.3703, 0.3759], ["As", 0.8766, 0.1288, 0.379], ["As", 0.6152, 0.8888, 0.3718], ["As", 0.8725, 0.6276, 0.3709], ["Ga", 0.0012, 0.2545, 0.336], ["Ga", 0.2557, 0.0036, 0.3356], ["Ga", 0.001, 0.7535, 0.3328], ["Ga", 0.2486, 0.4957, 0.3386], ["Ga", 0.4963, 0.2492, 0.3341], ["Ga", 0.7533, 0.0033, 0.3339], ["Ga", 0.4925, 0.7468, 0.3359], ["Ga", 0.7488, 0.4965, 0.333], ["As", 0.125, 0.125, 0.2927], ["As", 0.375, 0.375, 0.2927], ["As", 0.125, 0.625, 0.2927], ["As", 0.375, 0.875, 0.2927], ["As", 0.625, 0.125, 0.2927], ["As", 0.875, 0.375, 0.2927], ["As", 0.625, 0.625, 0.2927], ["As", 0.875, 0.875, 0.2927], ["Ga", 0.0, 0.0, 0.2509], ["Ga", 0.25, 0.25, 0.2509], ["Ga", 0.0, 0.5, 0.2509], ["Ga", 0.25, 0.75, 0.2509], ["Ga", 0.5, 0.0, 0.2509], ["Ga", 0.75, 0.25, 0.2509], ["Ga", 0.5, 0.5, 0.2509], ["Ga", 0.75, 0.75, 0.2509], ["As", 0.125, 0.375, 0.2091], ["As", 0.375, 0.125, 0.2091], ["As", 0.125, 0.875, 0.2091], ["As", 0.375, 0.625, 0.2091], ["As", 0.625, 0.375, 0.2091], ["As", 0.875, 0.125, 0.2091], ["As", 0.625, 0.875, 0.2091], ["As", 0.875, 0.625, 0.2091], ["Ga", 0.0, 0.25, 0.1673], ["Ga", 0.25, 0.0, 0.1673], ["Ga", 0.0, 0.75, 0.1673], ["Ga", 0.25, 0.5, 0.1673], ["Ga", 0.5, 0.25, 0.1673], ["Ga", 0.75, 0.0, 0.1673], ["Ga", 0.5, 0.75, 0.1673], ["Ga", 0.75, 0.5, 0.1673], ["As", 0.125, 0.125, 0.1254], ["As", 0.375, 0.375, 0.1254], ["As", 0.125, 0.625, 0.1254], ["As", 0.375, 0.875, 0.1254], ["As", 0.625, 0.125, 0.1254], ["As", 0.875, 0.375, 0.1254], ["As", 0.625, 0.625, 0.1254], ["As", 0.875, 0.875, 0.1254], ["Ga", 0.0013, 0.9985, 0.084], ["Ga", 0.2431, 0.2584, 0.0846], ["Ga", 0.0004, 0.5014, 0.0814], ["Ga", 0.2505, 0.7458, 0.0833], ["Ga", 0.5001, 0.0037, 0.0851], ["Ga", 0.7509, 0.2497, 0.083], ["Ga", 0.5009, 0.5021, 0.0833], ["Ga", 0.7475, 0.753, 0.0839], ["As", 0.1314, 0.3818, 0.0369], ["As", 0.3712, 0.1319, 0.047], ["As", 0.12, 0.8667, 0.0425], ["As", 0.3844, 0.6341, 0.0401], ["As", 0.6198, 0.3714, 0.0417], ["As", 0.8839, 0.1284, 0.0421], ["As", 0.629, 0.888, 0.0432], ["As", 0.8743, 0.6346, 0.0415], ["Ga", 0.0407, 0.214, 0.001], ["Ga", 0.2532, 0.9975, 0.009], ["Ga", 0.9686, 0.7828, 0.9977], ["Ga", 0.2767, 0.5007, 0.9967], ["Ga", 0.4647, 0.2721, 0.003], ["Ga", 0.7611, 0.0038, 0.0004], ["Ga", 0.4862, 0.7923, 0.0015], ["Ga", 0.7436, 0.5071, 0.0055], ["O", 0.5396, 0.3108, 0.9031], ["O", 0.6116, 0.3934, 0.7472], ["Ta", 0.3084, 0.6238, 0.9085], ["O", 0.8994, 0.4303, 0.6113], ["O", 0.8854, 0.7325, 0.7581], ["O", 0.7863, 0.4124, 0.8311], ["Ta", 0.7855, 0.3401, 0.5877], ["O", 0.9472, 0.8262, 0.8636], ["O", 0.7771, 0.6899, 0.8288], ["Ta", 0.625, 0.6629, 0.9214], ["O", 0.3089, 0.3102, 0.7879], ["O", 0.8477, 0.1844, 0.5981], ["Ti", 0.7774, 0.7827, 0.5722], ["O", 0.5385, 0.3693, 0.8224], ["O", 0.9985, 0.2327, 0.9461], ["O", 0.2254, 0.381, 0.5422], ["O", 0.4126, 0.3214, 0.6308], ["Ti", 0.1549, 0.0723, 0.6515], ["O", 0.2747, 0.0099, 0.9209], ["O", 0.6205, 0.6582, 0.4327], ["O", 0.0876, 0.636, 0.4373], ["Ti", 0.1364, 0.5763, 0.8193], ["O", 0.0052, 0.754, 0.9459], ["O", 0.4988, 0.2132, 0.4976], ["O", 0.4773, 0.8672, 0.6719], ["Ta", 0.607, 0.7454, 0.4853], ["O", 0.3825, 0.028, 0.4587], ["Ta", 0.9555, 0.7722, 0.8073], ["O", 0.1384, 0.5324, 0.6131], ["Ti", 0.2491, 0.9966, 0.4777], ["O", 0.3725, 0.908, 0.9833], ["O", 0.4679, 0.5944, 0.9176], ["O", 0.7815, 0.9856, 0.9005], ["O", 0.3425, 0.7915, 0.905], ["O", 0.5423, 0.8727, 0.4601], ["Ti", 0.5062, 0.2951, 0.5882], ["Ti", 0.5991, 0.1479, 0.9263], ["O", 0.2638, 0.6891, 0.5682], ["Ta", 0.1761, 0.538, 0.5572], ["Ti", 0.864, 0.6977, 0.7056], ["O", 0.6821, 0.1064, 0.9683], ["O", 0.9189, 0.4716, 0.8974], ["Ti", 0.8302, 0.5475, 0.8542], ["O", 0.2218, 0.2467, 0.9354], ["O", 0.8558, 0.893, 0.977], ["O", 0.2655, 0.4631, 0.6909], ["O", 0.4561, 0.3818, 0.5486], ["O", 0.5418, 0.7959, 0.9497], ["Ta", 0.7726, 0.0476, 0.8506], ["Ti", 0.7521, 0.0706, 0.5807], ["Ti", 0.6468, 0.1736, 0.5002], ["O", 0.464, 0.1893, 0.9554], ["O", 0.2302, 0.6008, 0.9567], ["O", 0.2528, 0.0292, 0.8148], ["O", 0.2266, 0.6009, 0.5026], ["O", 0.7723, 0.8095, 0.4562], ["O", 0.2299, 0.626, 0.8591], ["Ti", 0.411, 0.9152, 0.9277], ["Ta", 0.2067, 0.2697, 0.8286], ["O", 0.9186, 0.0978, 0.8387], ["O", 0.5257, 0.0176, 0.9067], ["O", 0.5869, 0.453, 0.4654], ["O", 0.9405, 0.5951, 0.6694], ["O", 0.8267, 0.6478, 0.5901], ["O", 0.8246, 0.9277, 0.5964], ["Ti", 0.0783, 0.0535, 0.8183], ["Ta", 0.3419, 0.2772, 0.518], ["O", 0.6424, 0.0961, 0.4461], ["O", 0.7751, 0.7381, 0.9139], ["O", 0.4769, 0.5939, 0.7025], ["O", 0.8466, 0.4081, 0.9787], ["Ti", 0.3257, 0.3193, 0.6756], ["O", 0.6793, 0.5183, 0.8854], ["O", 0.2361, 0.9528, 0.673], ["O", 0.4982, 0.8966, 0.8112], ["O", 0.4187, 0.282, 0.7164], ["O", 0.5757, 0.7428, 0.869], ["O", 0.0121, 0.7613, 0.6151], ["O", 0.2063, 0.2126, 0.6698], ["Ti", 0.3408, 0.8721, 0.7029], ["Ti", 0.399, 0.0134, 0.7934], ["O", 0.0965, 0.1882, 0.7928], ["O", 0.8675, 0.4819, 0.4525], ["O", 0.958, 0.9723, 0.4652], ["Ta", 0.3639, 0.3085, 0.9166], ["O", 0.3099, 0.4513, 0.9004], ["O", 0.0086, 0.8048, 0.695], ["O", 0.4248, 0.4971, 0.7658], ["O", 0.0212, 0.5656, 0.5516], ["O", 0.7555, 0.2722, 0.9099], ["O", 0.9062, 0.8207, 0.5327], ["O", 0.0151, 0.9898, 0.9199], ["O", 0.9738, 0.5935, 0.83], ["O", 0.8002, 0.8112, 0.6708], ["Ta", 0.649, 0.3538, 0.8608], ["O", 0.2991, 0.3042, 0.4655], ["O", 0.1353, 0.4102, 0.8373], ["O", 0.6618, 0.5879, 0.9687], ["O", 0.1241, 0.1465, 0.8675], ["O", 0.6683, 0.1779, 0.851], ["Ti", 0.3038, 0.0389, 0.5654], ["O", 0.0007, 0.0295, 0.6546], ["Ta", 0.8368, 0.9104, 0.4956], ["O", 0.1944, 0.5439, 0.7689], ["O", 0.1881, 0.0617, 0.5989], ["O", 0.252, 0.1259, 0.5174], ["Ta", 0.8848, 0.3476, 0.9306], ["O", 0.6522, 0.2049, 0.5579], ["O", 0.7136, 0.617, 0.5065], ["O", 0.3713, 0.9641, 0.7435], ["Ta", 0.9053, 0.8533, 0.9162], ["O", 0.4607, 0.7001, 0.5095], ["Ta", 0.3117, 0.566, 0.7308], ["O", 0.1383, 0.0893, 0.984], ["O", 0.6823, 0.8368, 0.5262], ["Ta", 0.6257, 0.7844, 0.8203], ["O", 0.644, 0.369, 0.6119], ["O", 0.2702, 0.9111, 0.5294], ["Ta", 0.301, 0.7391, 0.5169], ["Ta", 0.9774, 0.5888, 0.6156], ["O", 0.6264, 0.7876, 0.5998], ["O", 0.4005, 0.1726, 0.5681], ["Ta", 0.4705, 0.3135, 0.77], ["O", 0.7669, 0.0492, 0.522], ["Ta", 0.5905, 0.5576, 0.7389], ["O", 0.7414, 0.279, 0.473], ["O", 0.2444, 0.8209, 0.4655], ["O", 0.7305, 0.604, 0.7141], ["O", 0.6277, 0.0437, 0.6167], ["O", 0.1112, 0.7326, 0.8006], ["O", 0.3351, 0.242, 0.8659], ["Ta", 0.7407, 0.4662, 0.4865], ["O", 0.485, 0.1525, 0.7851], ["O", 0.3783, 0.3879, 0.9761], ["Ta", 0.9467, 0.8693, 0.6513], ["O", 0.5849, 0.6771, 0.7794], ["O", 0.4124, 0.9356, 0.5905], ["O", 0.7349, 0.9193, 0.8171], ["O", 0.0028, 0.9311, 0.794], ["O", 0.7851, 0.4004, 0.5364], ["Ta", 0.5393, 0.9047, 0.6224], ["O", 0.2909, 0.7292, 0.7198], ["O", 0.1559, 0.092, 0.4408], ["Ta", 0.1387, 0.0994, 0.9223]]}, "structure_after_r2scan": {"lattice_angstrom": [[11.336, 0.0, 0.0], [0.0, 11.336, 0.0], [0.0, 0.0, 33.889]], "sites_fractional": [["Ga", 0.0253, 0.0136, 0.417], ["Ga", 0.2444, 0.2252, 0.4204], ["Ga", 0.9943, 0.52, 0.4189], ["Ga", 0.206, 0.724, 0.4188], ["Ga", 0.5215, 0.9969, 0.4253], ["Ga", 0.7265, 0.2201, 0.4189], ["Ga", 0.5361, 0.5138, 0.419], ["Ga", 0.7368, 0.7436, 0.4045], ["As", 0.1191, 0.3698, 0.383], ["As", 0.386, 0.1222, 0.378], ["As", 0.1253, 0.8734, 0.3742], ["As", 0.3714, 0.6191, 0.3832], ["As", 0.627, 0.3672, 0.3759], ["As", 0.8795, 0.1256, 0.3789], ["As", 0.6177, 0.8838, 0.3713], ["As", 0.8747, 0.6229, 0.3707], ["Ga", 0.0018, 0.2538, 0.3358], ["Ga", 0.2558, 0.0031, 0.3352], ["Ga", 0.0003, 0.7523, 0.3325], ["Ga", 0.2483, 0.4946, 0.3384], ["Ga", 0.4962, 0.2483, 0.3339], ["Ga", 0.7537, 0.0028, 0.3338], ["Ga", 0.4918, 0.7449, 0.3356], ["Ga", 0.748, 0.4951, 0.3329], ["As", 0.125, 0.125, 0.2927], ["As", 0.375, 0.375, 0.2927], ["As", 0.125, 0.625, 0.2927], ["As", 0.375, 0.875, 0.2927], ["As", 0.625, 0.125, 0.2927], ["As", 0.875, 0.375, 0.2927], ["As", 0.625, 0.625, 0.2927], ["As", 0.875, 0.875, 0.2927], ["Ga", 0.0, 0.0, 0.2509], ["Ga", 0.25, 0.25, 0.2509], ["Ga", 0.0, 0.5, 0.2509], ["Ga", 0.25, 0.75, 0.2509], ["Ga", 0.5, 0.0, 0.2509], ["Ga", 0.75, 0.25, 0.2509], ["Ga", 0.5, 0.5, 0.2509], ["Ga", 0.75, 0.75, 0.2509], ["As", 0.125, 0.375, 0.2091], ["As", 0.375, 0.125, 0.2091], ["As", 0.125, 0.875, 0.2091], ["As", 0.375, 0.625, 0.2091], ["As", 0.625, 0.375, 0.2091], ["As", 0.875, 0.125, 0.2091], ["As", 0.625, 0.875, 0.2091], ["As", 0.875, 0.625, 0.2091], ["Ga", 0.0, 0.25, 0.1673], ["Ga", 0.25, 0.0, 0.1673], ["Ga", 0.0, 0.75, 0.1673], ["Ga", 0.25, 0.5, 0.1673], ["Ga", 0.5, 0.25, 0.1673], ["Ga", 0.75, 0.0, 0.1673], ["Ga", 0.5, 0.75, 0.1673], ["Ga", 0.75, 0.5, 0.1673], ["As", 0.125, 0.125, 0.1254], ["As", 0.375, 0.375, 0.1254], ["As", 0.125, 0.625, 0.1254], ["As", 0.375, 0.875, 0.1254], ["As", 0.625, 0.125, 0.1254], ["As", 0.875, 0.375, 0.1254], ["As", 0.625, 0.625, 0.1254], ["As", 0.875, 0.875, 0.1254], ["Ga", 0.001, 0.998, 0.0837], ["Ga", 0.245, 0.2564, 0.0841], ["Ga", 0.0013, 0.4993, 0.0813], ["Ga", 0.2522, 0.7439, 0.0836], ["Ga", 0.5021, 0.0016, 0.0846], ["Ga", 0.7526, 0.2475, 0.0827], ["Ga", 0.5031, 0.499, 0.0832], ["Ga", 0.7475, 0.7529, 0.0839], ["As", 0.1321, 0.3786, 0.036], ["As", 0.3719, 0.1278, 0.0462], ["As", 0.1202, 0.8633, 0.0432], ["As", 0.3854, 0.6299, 0.0405], ["As", 0.6209, 0.3667, 0.041], ["As", 0.882, 0.1248, 0.0404], ["As", 0.6304, 0.886, 0.0417], ["As", 0.8729, 0.6318, 0.0419], ["Ga", 0.0416, 0.2092, 0.0004], ["Ga", 0.2537, 0.9913, 0.0088], ["Ga", 0.9707, 0.7768, 0.999], ["Ga", 0.2804, 0.4965, 0.9964], ["Ga", 0.467, 0.2654, 0.0019], ["Ga", 0.764, 0.9969, 0.9973], ["Ga", 0.486, 0.7854, 0.0016], ["Ga", 0.7453, 0.5023, 0.0051], ["O", 0.5407, 0.3086, 0.9045], ["O", 0.6262, 0.372, 0.7475], ["Ta", 0.3087, 0.614, 0.9067], ["O", 0.9052, 0.4137, 0.6105], ["O", 0.8876, 0.7292, 0.7558], ["O", 0.7953, 0.3982, 0.8331], ["Ta", 0.7898, 0.3248, 0.5869], ["O", 0.9618, 0.7946, 0.8643], ["O", 0.7875, 0.6815, 0.8274], ["Ta", 0.6251, 0.6543, 0.9205], ["O", 0.3215, 0.2893, 0.7866], ["O", 0.8528, 0.1685, 0.596], ["Ti", 0.7829, 0.7638, 0.5691], ["O", 0.5528, 0.3441, 0.8226], ["O", 0.003, 0.2278, 0.9448], ["O", 0.232, 0.3701, 0.5417], ["O", 0.4193, 0.291, 0.6317], ["Ti", 0.162, 0.0511, 0.6511], ["O", 0.2716, 0.9993, 0.9223], ["O", 0.6212, 0.6535, 0.4321], ["O", 0.0873, 0.6352, 0.4362], ["Ti", 0.1442, 0.5614, 0.816], ["O", 0.0106, 0.7378, 0.9481], ["O", 0.5051, 0.2087, 0.4961], ["O", 0.4852, 0.8542, 0.6709], ["Ta", 0.6092, 0.7402, 0.4843], ["O", 0.384, 0.0216, 0.4578], ["Ta", 0.9597, 0.7555, 0.8059], ["O", 0.1413, 0.5237, 0.6108], ["Ti", 0.2506, 0.9891, 0.4765], ["O", 0.3715, 0.8984, 0.9836], ["O", 0.4686, 0.5839, 0.9118], ["O", 0.7908, 0.9583, 0.8988], ["O", 0.3406, 0.7828, 0.9025], ["O", 0.5461, 0.8696, 0.4604], ["Ti", 0.5133, 0.2759, 0.5881], ["Ti", 0.5921, 0.1343, 0.9231], ["O", 0.2631, 0.6803, 0.5656], ["Ta", 0.1789, 0.5279, 0.5545], ["Ti", 0.8694, 0.6891, 0.7035], ["O", 0.6874, 0.0933, 0.9619], ["O", 0.9307, 0.4821, 0.8975], ["Ti", 0.8408, 0.5377, 0.8529], ["O", 0.2275, 0.2332, 0.9358], ["O", 0.8616, 0.8842, 0.9763], ["O", 0.2781, 0.4381, 0.6902], ["O", 0.4609, 0.3677, 0.5505], ["O", 0.5388, 0.7826, 0.9491], ["Ta", 0.7752, 0.0334, 0.852], ["Ti", 0.7564, 0.0561, 0.5785], ["Ti", 0.6526, 0.1654, 0.4981], ["O", 0.4629, 0.1788, 0.9548], ["O", 0.239, 0.5999, 0.9567], ["O", 0.2608, 0.0206, 0.8148], ["O", 0.2308, 0.5893, 0.5002], ["O", 0.7752, 0.8033, 0.455], ["O", 0.2314, 0.6154, 0.8565], ["Ti", 0.4063, 0.903, 0.9275], ["Ta", 0.2169, 0.2538, 0.8272], ["O", 0.9192, 0.0875, 0.8392], ["O", 0.5199, 0.0017, 0.9056], ["O", 0.5914, 0.4487, 0.4658], ["O", 0.9435, 0.583, 0.6669], ["O", 0.8267, 0.6274, 0.5877], ["O", 0.8293, 0.9119, 0.5945], ["Ti", 0.0816, 0.042, 0.8196], ["Ta", 0.3477, 0.2651, 0.5176], ["O", 0.6467, 0.0912, 0.4447], ["O", 0.7784, 0.7237, 0.915], ["O", 0.4912, 0.5713, 0.7014], ["O", 0.86, 0.4122, 0.9797], ["Ti", 0.3372, 0.2913, 0.6771], ["O", 0.6805, 0.5131, 0.8832], ["O", 0.2387, 0.9238, 0.6693], ["O", 0.4985, 0.8757, 0.8073], ["O", 0.4362, 0.2566, 0.7163], ["O", 0.5851, 0.737, 0.8676], ["O", 0.0093, 0.7478, 0.6117], ["O", 0.2173, 0.1835, 0.6737], ["Ti", 0.347, 0.8533, 0.7008], ["Ti", 0.4022, 0.9965, 0.7912], ["O", 0.1014, 0.1722, 0.7925], ["O", 0.8698, 0.4771, 0.4526], ["O", 0.9665, 0.9614, 0.4648], ["Ta", 0.3641, 0.3029, 0.9172], ["O", 0.297, 0.4417, 0.902], ["O", 0.0092, 0.7917, 0.6908], ["O", 0.4386, 0.475, 0.765], ["O", 0.0231, 0.5507, 0.549], ["O", 0.7687, 0.2911, 0.9107], ["O", 0.9104, 0.8043, 0.5308], ["O", 0.0194, 0.9736, 0.918], ["O", 0.9783, 0.573, 0.8244], ["O", 0.7995, 0.7999, 0.6691], ["Ta", 0.6568, 0.3487, 0.8642], ["O", 0.3033, 0.2958, 0.4657], ["O", 0.1454, 0.3949, 0.8342], ["O", 0.6583, 0.5729, 0.9669], ["O", 0.1299, 0.136, 0.8672], ["O", 0.669, 0.1604, 0.8631], ["Ti", 0.3104, 0.0247, 0.5643], ["O", 0.0056, 0.0143, 0.6519], ["Ta", 0.8438, 0.8999, 0.4944], ["O", 0.2106, 0.5268, 0.7672], ["O", 0.1974, 0.0522, 0.5985], ["O", 0.2558, 0.116, 0.5171], ["Ta", 0.9005, 0.3565, 0.9312], ["O", 0.6564, 0.1903, 0.557], ["O", 0.7189, 0.6136, 0.5069], ["O", 0.3676, 0.9511, 0.7409], ["Ta", 0.9144, 0.8317, 0.9156], ["O", 0.464, 0.6912, 0.5083], ["Ta", 0.328, 0.544, 0.7287], ["O", 0.1346, 0.0803, 0.984], ["O", 0.687, 0.8318, 0.5249], ["Ta", 0.6311, 0.7724, 0.8182], ["O", 0.6501, 0.3504, 0.6123], ["O", 0.2715, 0.9009, 0.5279], ["Ta", 0.3033, 0.7294, 0.5143], ["Ta", 0.9792, 0.5736, 0.6134], ["O", 0.6324, 0.7709, 0.5976], ["O", 0.411, 0.1551, 0.5659], ["Ta", 0.4855, 0.2926, 0.7704], ["O", 0.7756, 0.0404, 0.5203], ["Ta", 0.6043, 0.5365, 0.7386], ["O", 0.7459, 0.2733, 0.4722], ["O", 0.2474, 0.8135, 0.464], ["O", 0.7421, 0.5856, 0.7137], ["O", 0.6326, 0.0263, 0.615], ["O", 0.1141, 0.7149, 0.7959], ["O", 0.3408, 0.2347, 0.8661], ["Ta", 0.7443, 0.462, 0.4869], ["O", 0.4973, 0.13, 0.7847], ["O", 0.3819, 0.3831, 0.9756], ["Ta", 0.9445, 0.8577, 0.6472], ["O", 0.5965, 0.6554, 0.7792], ["O", 0.4177, 0.9191, 0.5889], ["O", 0.734, 0.9115, 0.8161], ["O", 0.0064, 0.9166, 0.797], ["O", 0.7848, 0.3918, 0.5366], ["Ta", 0.5453, 0.8873, 0.6206], ["O", 0.3044, 0.7076, 0.7174], ["O", 0.159, 0.0879, 0.4401], ["Ta", 0.1365, 0.0895, 0.9227]]}, "definitions": "The barrier for holes is the channel's valence edge less the insulator's, and that for electrons is the insulator's conduction edge less the channel's. By our own rule, the glass's valence edge passes over one filled level for every 20 anions, which in oxides usually puts it 0.2 to 0.7 eV under the highest, and with nitrogen can put it further. Its conduction edge passes over up to as many empty levels that are spread over fewer than ten atoms.", "run_times": ["r²SCAN and HSE06 on the channel's crystal in our DFT code (8 atoms): 46 s on 16 vCPUs (Intel Xeon).", "melt, quench and vibrations of the glass with PET-MAD, 6 runs (99 atoms): 1,526 to 2,087 s each on 4 vCPUs (AMD EPYC).", "r²SCAN relaxation of the glass in our DFT code, 6 runs (99 atoms): 142 to 1,364 s each on 16 vCPUs (AMD EPYC, Intel Xeon).", "levels of the glass in our DFT code, once with HSE06 and twice with dielectric-dependent PBE0, 6 runs (99 atoms): 264 to 452 s each on 16 vCPUs (AMD EPYC, Intel Xeon).", "melt and quench of the insulator on the channel with PET-MAD, 10 runs (232 atoms): 645 to 1,286 s each on 16 vCPUs (AMD EPYC, Intel Xeon).", "r²SCAN relaxation of the stack in our DFT code, 10 runs (232 atoms): 216 to 870 s each on 16 vCPUs (AMD EPYC, Intel Xeon)."]}